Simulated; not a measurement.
{"formula": "CaLaY2Fe", "space_group": "P4/mmm", "property": "magnetic ordering temperature, exchange couplings and magnons", "method": {"name": "r²SCAN linear response, with a classical Monte Carlo", "program": "The DFT code and UppASD 6.0.2"}, "notes": ["The spins are turned slightly, with all the electrons free to relax, and the energy is mapped on E = −Σ J e·e over pairs of unit vectors, so a positive J favours parallel spins.", "The model leaves out anisotropy, which can hold a collinear order against a small gain.", "The Curie–Weiss temperature is much rougher than an ordering temperature, and can have the wrong sign where couplings compete.", "A coupling's neighbours are the number of such pairs that an atom of its first site has, on average.", "The remaining notes are on the crystal's structure and ground state.", "r²SCAN puts the magnetic metals Cr, Fe and Co too low in energy beside many of their compounds, so one that has been made can seem unstable, most of all where that element is among its competing phases.", "r²SCAN can give a metal moments that are too large, or that the real one lacks, and can choose the wrong order."], "caution": "Some of these results are doubtful; see the notes after them.", "values": {"neel_temperature_K": null, "mean_field_temperature_K": null, "curie_weiss_temperature_K": 164, "model_keeps_the_order": false, "magnon_bandwidth_meV": null, "mean_spins_by_hirshfeld_partitioning_μB": {"Fe": 1.33}, "chief_couplings": [{"pair": "Fe–Fe", "distance_Å": 5.43, "neighbours": 2, "spins": "opposed", "J_meV": -17.0}, {"pair": "Fe–Fe", "distance_Å": 5.48, "neighbours": 2, "spins": "parallel", "J_meV": 13.6}, {"pair": "Fe–Fe", "distance_Å": 5.48, "neighbours": 2, "spins": "opposed", "J_meV": 2.8}, {"pair": "Fe–Fe", "distance_Å": 7.72, "neighbours": 4, "spins": "parallel", "J_meV": 5.9}, {"pair": "Fe–Fe", "distance_Å": 7.72, "neighbours": 4, "spins": "opposed", "J_meV": 0.6}, {"pair": "Fe–Fe", "distance_Å": 7.76, "neighbours": 4, "spins": "opposed", "J_meV": 2.6}, {"pair": "Fe–Fe", "distance_Å": 9.47, "neighbours": 8, "spins": "parallel", "J_meV": 1.3}, {"pair": "Fe–Fe", "distance_Å": 10.97, "neighbours": 2, "spins": "parallel", "J_meV": -1.3}, {"pair": "Fe–Fe", "distance_Å": 10.97, "neighbours": 2, "spins": "parallel", "J_meV": -0.1}, {"pair": "Fe–Fe", "distance_Å": 12.17, "neighbours": 4, "spins": "opposed", "J_meV": -0.7}, {"pair": "Fe–Fe", "distance_Å": 12.17, "neighbours": 4, "spins": "parallel", "J_meV": -0.4}]}, "structure": {"cell": {"a": 5.484, "c": 5.434}, "sites": [["Ca", "1a", 0, 0, 0], ["La", "1c", 0.5, 0.5, 0], ["Y", "2e", 0, 0.5, 0.5], ["Fe", "1d", 0.5, 0.5, 0.5]], "relaxed_in": "r²SCAN", "starting_structure": "a calculated one from the Alexandria database"}, "ground_state": {"method": "r²SCAN", "program": "dft", "energy_above_hull_meV_per_atom": 180, "magnetic_order": "antiferromagnetic"}, "notes_on_the_results": {"notes": ["With all its spins parallel, the crystal lies 7.8 meV per spin above this order in r²SCAN, which is far more than in the model. So its spins don't follow the model, and none of these values can be relied on.", "In this calculation it is a metal. The moment on Y (0.63 μB) counts as induced, and not as a spin. Induced moments are by Hirshfeld's partitioning. The spins of Fe are given the atoms' own moments, by Hirshfeld's partitioning, since the DFT code's figure for the moment that turns with each is much smaller, or of the other sign. The magnons depend on that choice, and are rough.", "All of one atom's couplings add up to: Fe +71.5 meV. In such a sum each counts as positive where it favours this order. The model fades them out between 12 and 24 Å, and each sum is of the faded ones, though the chief couplings are given whole. Pairs that the crystal's symmetry relates have different couplings in this order, which no Heisenberg model on a rigid lattice would give. One cause may be that the order strains the cell, so that the pairs' lengths differ from those listed by up to 0.09 Å. The couplings are therefore averaged for all but the magnons, and then add up to: Fe +29.5 meV. In the model, parallel spins lie 6.5 meV per spin below this order, with the structure held.", "Cooled in UppASD, the model ends in a spiral or canted state, 9.5 meV per spin below this order. That gain is 39.2% of the cooled state's energy. In that state the Fe–Fe pairs at 5.43 Å that are opposed in this order have a mean cosine of +0.17, and the Fe–Fe pairs at 5.48 Å that are opposed in this order have a mean cosine of +1.00.", "In a classical Monte Carlo (UppASD) the cooled state orders at 106 K, against 185 K in mean field. Since that state isn't the collinear order that was calculated, neither of its temperatures is given as a value. Couplings from small turns may not hold so far from the calculated order, so they suggest only that turning some spins would lower it.", "The response is on a k-mesh of 441 points, with a smearing of 0.1 eV.", "A metal's distant couplings converge slowly. In our test on 142 metals of up to 16 atoms, by the force theorem, a k-mesh 1.5 times as fine, with the couplings faded out by 36 Å, changed the mean-field temperature by a median 1%. It changed those stiffnesses and magnon speeds that we would give as values by a median 3%, and one in ten by over 14%, and it reversed the order's stability against small turns in 9 of the metals.", "The remaining notes are on the crystal's structure and ground state.", "In its magnetic order, a distortion strains the crystal by up to 1.6%, which is averaged out in the structure that is given."]}, "run_times": {"this_property": ["r²SCAN single point (10 atoms, 48 k-points, spin-polarised, light settings): 12 s on 4 vCPUs (AMD EPYC).", "r²SCAN single point with exchange couplings (10 atoms, 441 k-points, spin-polarised): 17 min on 16 vCPUs (Intel Xeon).", "UppASD, classical Heisenberg Monte Carlo temperature scan with the model's ground state and spin waves (2 spins and 364 couplings per cell, supercells of some thousands of spins): 3.4 min on 2 vCPUs (AMD EPYC).", "Together these used 4.6 vCPU-hours."]}}